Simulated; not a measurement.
{"formula": "AgCu3O4", "space_group": "P4_2/m", "property": "a calculation that gave no result", "of": {"calculation": "magnetocrystalline anisotropy", "settings": {"functional": "r2SCAN", "self-consistent": false}}, "method": {"name": "magnetocrystalline anisotropy, for the crystal as relaxed in r²SCAN+U (U = 3 eV on Cu)", "program": "dft"}, "notes": ["The remaining notes are on the crystal's structure and ground state.", "r²SCAN+U can choose the wrong magnetic order, or give one to a crystal that really has none.", "Where Cu is beyond divalent, the gap and the moments can be false: r²SCAN with a U gave both to LaCuO₃, whose films are paramagnetic metals (Wang et al., arXiv:2504.07369, 2025)."], "caution": "The crystal's structure or ground state is in some doubt; see the notes after the results.", "structure": {"cell": {"a": 5.633, "c": 5.497}, "sites": [["Ag", "2e", 0, 0, 0.25], ["Cu", "2c", 0, 0.5, 0], ["Cu", "4j", 0.4455, 0.2616, 0], ["O", "8k", 0.1958, 0.3331, 0.2381]], "relaxed_in": "r²SCAN+U (U = 3 eV on Cu)", "starting_structure": "a calculated one, made by putting other elements into a structure from the Materials Project or the Crystallography Open Database and relaxing it with the learned potential PET-OMat"}, "ground_state": {"method": "r²SCAN+U", "program": "dft", "energy_above_hull_meV_per_atom": 43, "magnetic_order": "antiferromagnetic"}, "notes_on_the_results": {"notes": ["The anisotropy is not settled, since the spins' response to spin–orbit coupling comes out unstable. An unstable response may be the method's fault, or the calculated collinear order may be no minimum.", "The remaining notes are on the crystal's structure and ground state.", "In its magnetic order, a distortion shifts atoms by up to 0.02 Å, which is averaged out in the structure that is given.", "The crystal has moments on Ag, which has no U, and in our tests on such compounds the gap in r²SCAN+U was typically a third of HSE06's."]}, "run_times": {"this_calculation": ["r²SCAN single point with force-theorem magnetic anisotropy, stopped by an error, 3 runs (32 atoms, 54 k-points, spin-polarised): 2.8 to 6.1 min each on 16 vCPUs (AMD EPYC), summing to 12 min."]}}